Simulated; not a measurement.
{"formula": "La2AuGa4Al3", "space_group": "P-4m2", "property": "optical response and colour of a metal", "method": {"name": "r²SCAN", "program": "dft", "known_error": "In our tests on 21 metals, its reflectance near 633 nm missed the measured one by 4 percentage points in the median, but by 19 to 28 in copper, TiN and AuAl₂, and in an earlier test by 38 in VN."}, "notes": ["The spectrum is that of independent particles, without local fields or spin–orbit coupling. The free electrons' damping isn't calculated, but taken as 0.1 eV. The transitions between bands are smeared by 0.1 eV, and their lifetimes, which would smooth peaks and dips, are left out.", "A reflectance is a flat surface's at normal incidence, and the colour is that of its mirror reflection in daylight. They and ε are means over polarisations. The film is free-standing and has that mean ε, and the sunlight is AM1.5G. The sphere is far smaller than the wavelength, and a value for a range is a mean over photon energy.", "r²SCAN misplaces the f levels of La, so the transitions from or to them are unreliable.", "The lowest plasmon is taken as the first energy at which ε₁ rises through zero with an ε₂ under 2, or under 5 if that zero is sharp. The strongest peak of energy loss can lie far higher. Over 8 eV ε₁ often grazes zero, so the plasmon can be many eV wide, and another zero could have counted. Its energy hasn't been tested against measurement."], "structure": {"cell": {"a": 4.378, "c": 10.68}, "sites": [["La", "2g", 0, 0.5, 0.2512], ["Au", "1a", 0, 0, 0], ["Ga", "1c", 0.5, 0.5, 0.5], ["Ga", "1d", 0, 0, 0.5], ["Ga", "2g", 0, 0.5, 0.8641], ["Al", "1b", 0.5, 0.5, 0], ["Al", "2g", 0, 0.5, 0.6305]], "relaxed_in": "r²SCAN", "starting_structure": "a calculated one from the Alexandria database"}, "values": {"unscreened_plasma_energy_of_free_electrons_eV": 3.26, "least_unscreened_plasma_energy_over_polarisations_eV": 1.87, "polarisation_of_plasmon_and_onset": "across c", "lowest_plasmon_eV": 13.44, "interband_onset_eV": null, "reflectance_percent": {"450 nm": 60, "550 nm": 63, "633 nm": 62, "650 nm": 62}, "permittivity_at_633_nm": {"ε1": -3.0, "ε2": 32}, "interband_ε2": {"0.5 eV": 73, "0.75 eV": 51, "1 eV": 41, "1.25 eV": 38, "1.5 eV": 35, "2 eV": 31, "3 eV": 17, "5 eV": 7.4}, "plasmonic_quality_−ε1/ε2_at_633_nm": 0.09, "colour_CIELAB": {"L*": 83, "a*": 0, "b*": 2, "C*": 2}, "sunlight_absorbed_by_an_opaque_piece_percent": 37, "daylight_through_a_10_nm_film_percent": 16, "width_of_hyperbolic_range_eV": 0.0, "absorption_of_a_small_sphere_in_water_um2_per_um3": {"400 to 700 nm": 12, "700 to 1350 nm": 3.9}, "mean_interband_ε2_from_800_to_2500_nm": 45}, "ground_state": {"method": "r²SCAN", "program": "dft", "energy_above_hull_meV_per_atom": 73, "magnetic_order": "none"}, "notes_on_the_results": {"notes": ["The free electrons' plasma energy is 3.26 eV (3.8 across c and 1.9 along c). The plasmon is given for light polarised across c, where the crystal conducts best. That polarisation's ε₁ first rises through zero at 1.21 eV, but with an ε₂ of 37 that is too damped to count as a plasmon. The lowest zero that is sharp, or has little loss, is the plasmon at 13.44 eV.", "For light polarised across c, the ε₂ of the transitions between bands is already over 1 at 0.3 eV, the lowest energy that is looked at, so no onset is given. A clear window, in which it stays under 1 just above the plasmon, is looked for only where the plasmon lies under 5 eV.", "At 633 nm, depending on the polarisation, it reflects 64% across c and 60% along c, a contrast of 4 points.", "The absorption of a small sphere of it in water has no strong, clear peak between 0.5 and 5 eV, but rises to 70 μm² per μm³ by 5 eV. The sphere's plasmon needs ε₁ near −3.5 and a small ε₂.", "From 0.3 eV, the lowest energy that is looked at, to 1.20 eV, ε₁ is negative for one polarisation and positive for another, and that is the widest of several such stretches. But to count as hyperbolic it has to be larger in size than ε₂ in both, and no such range is 0.05 eV wide. Within that stretch it comes nearest at 0.55 eV, where ε is −43 + 79i across c and 29 + 59i along c."]}, "run_times": {"this_property": ["r²SCAN single point with independent-particle optics (10 atoms, 294 k-points, 147-point k-mesh for the optics, 135 bands, k·p interpolation between the k-points): 95 s on 4 vCPUs (AMD EPYC)."]}}